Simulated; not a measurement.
{"material": "YGa on c-BN(110)", "family": "contacts to nitride semiconductors", "design": {"semiconductor": "c-BN", "face": "(110)", "contact": "YGa"}, "name": "YGa on c-BN(110)", "semiconductor": "c-BN", "semiconductor_face": "(110)", "contact": "YGa", "contact_structure": "relaxed from COD 2310244", "contact_space_group": "Cmcm", "spin": "none, so any magnetic order is left out", "terminating_element": null, "segregated_element": null, "method": "Periodic cells of alternating semiconductor and contact, each with two interfaces and its own orientation of the contact, which takes the strain. The learned potential PET-MAD chose each cell's endings and arrangement. Our DFT code then relaxed all but the semiconductor's middle in r²SCAN (PAW, 480 eV). A barrier joins r²SCAN's Fermi level to the bulk's HSE06 band edges through the electrostatic potential in that middle, with spin–orbit coupling in the valence edge. It and the interface energy are means of the cell's two interfaces. The interface energy is against the bulk semiconductor and the strained contact, whose strain energy is the learned potential's, at the chemical potentials given, which are in the middle of any range that is left free, and against the pure element for any added atoms. That with no reservoir has each cell at the potentials that favour it least, of those that the two crystals allow. A relaxation has settled once its forces are under 0.12 eV/Å and the next step promises under 0.03 eV, or once they are under 0.35 eV/Å and two steps have gained under 0.03 eV.", "check_against_measurements": {"summary": "This method failed its comparison with measurements on such contacts. Against published electron barriers of 13 contacts on GaN and AlN, it was 1.16 eV off (root mean square), though studies of n-type and p-type layers differ by more than that among themselves. Within one study, the difference between two contacts was 1.00 eV off, which is worse than the 0.42 eV of predicting none. AlGaN₂, BN, most compounds and interface energies are unchecked. That comparison came before the search was made to favour stoichiometric faces, and a rerun of most of its cases was still worse than predicting none. The calculated gaps of GaN and AlN are 3.15 and 5.61 eV, against a measured 3.43 (Liu et al., MRS Proceedings) and 6.02 (Physical Review B 82, 075208, 2010). So these values are this method's, and aren't known to be a real contact's.", "properties": {}}, "notes": ["with one cell, the barrier is that of the arrangement found, and another search could give a different one", "every interface is clean and at 0 K; the search lets the outer 3 to 4 Å of each crystal mix, which for a reactive metal can take up most or all of the contact, as that may be only 11 Å thick", "the search is short and can miss the lowest arrangement, and the barriers have no image lowering or band bending", "the k-mesh is shifted to leave out the zone's centre, so states at a band's very edge aren't sampled; a negative barrier means that the Fermi level lies in the band, and its size is rough", "VASP supplied the band edges' small steps from the k-mesh to the true extrema, and the spin–orbit shift", "in choosing the cells, any more or less N than a stoichiometric face has was priced at whichever end of the semiconductor's range of chemical potentials favours it least"], "electron_barrier_eV": 2.34, "hole_barrier_eV": 3.44, "hse06_band_gap_eV": 5.78, "interface_energy_J_per_m2": 3.12, "interface_energy_with_no_reservoir_J_per_m2": 3.12, "values_are": "means over the cells", "cells_without_a_result": 0, "barrier_standard_error_eV": 0.27, "barrier_standard_error_is": "from the 0.27 eV by which such a contact's cells usually scatter", "chemical_potentials_against_the_elements_eV": {"B": -1.32, "N": -1.32, "Y": -0.78, "Ga": -0.78}, "cells": [{"contact_face": "(010)", "contact_strains_percent": [2.6, 1.9], "area_angstrom2": 55.4, "formula": "B96Ga18N96Y18", "electron_barrier_eV": 2.34, "hole_barrier_eV": 3.44, "interface_energy_J_per_m2": 3.12, "k_mesh": [6, 2, 1], "largest_force_eV_per_angstrom": 0.206, "relaxation_settled": true, "thickest_mixed_layer_angstrom": 0.0, "contact_atoms": 36, "contact_atoms_over_3.6_angstrom_from_the_semiconductors": 24, "structure_from_the_learned_potential": {"lattice_angstrom": [[2.555, 3.613, 0.0], [-10.22, 7.227, 0.0], [1.267, -1.824, 37.583]], "species": ["Y", "Y", "Y", "Ga", "Ga", "Ga", "Ga", "Ga", "Ga", "Y", "Y", "Y", "N", "N", "N", "N", "N", "N", "B", "B", "B", "B", "B", "B", "N", "N", "N", "N", "N", "B", "N", "B", "B", "B", "B", "B", "N", "N", "N", "N", "N", "N", "B", "B", "B", "B", "B", "B", "N", "N", "N", "B", "N", "B", "N", "B", "B", "N", "B", "B", "N", "N", "N", "N", "N", "N", "B", "B", "B", "B", "B", "B", "N", "N", "N", "N", "N", "N", "B", "B", "B", "B", "B", "B", "N", "N", "N", "N", "N", "N", "B", "B", "B", "B", "B", "B", "N", "N", "N", "N", "N", "N", "B", "B", "B", "B", "B", "B", "N", "N", "N", "N", "N", "N", "B", "B", "B", "B", "B", "B", "N", "N", "N", "N", "N", "N", "B", "B", "B", "B", "B", "B", "N", "N", "N", "N", "N", "N", "B", "B", "B", "B", "B", "B", "B", "B", "B", "B", "B", "B", "N", "N", "N", "N", "N", "N", "N", "B", "B", "N", "B", "B", "N", "B", "N", "B", "N", "N", "B", "B", "B", "B", "B", "B", "N", "N", "N", "N", "N", "N", "B", "B", "B", "B", "B", "B", "N", "N", "N", "N", "N", "N", "B", "B", "B", "B", "B", "B", "N", "N", "N", "N", "N", "N", "Y", "Y", "Y", "Ga", "Ga", "Ga", "Ga", "Ga", "Ga", "Y", "Y", "Y", "Y", "Y", "Y", "Ga", "Ga", "Ga", "Ga", "Ga", "Ga", "Y", "Y", "Y"], "cartesian_positions_angstrom": [[-5.337, 4.351, -14.923], [-8.782, 6.781, -14.893], [-1.91, 1.948, -14.834], [-5.782, 7.404, -14.316], [-2.337, 4.942, -14.27], [1.02, 2.554, -14.168], [-4.073, 6.155, -12.865], [-7.456, 8.558, -12.733], [-0.696, 3.78, -12.653], [-7.013, 5.703, -12.007], [-3.683, 3.097, -11.878], [-0.225, 0.574, -11.83], [0.005, 2.577, -9.621], [-2.533, 6.212, -9.616], [-7.65, 6.19, -9.614], [-7.666, 9.893, -9.609], [-2.576, 2.602, -9.61], [-5.116, 6.216, -9.586], [-1.282, 1.937, -9.367], [-6.398, 9.175, -9.378], [-3.83, 5.56, -9.367], [1.287, 1.947, -9.366], [-1.279, 5.52, -9.329], [-6.369, 5.537, -9.307], [-6.393, 8.084, -8.353], [-3.826, 4.465, -8.334], [-8.929, 8.081, -8.34], [1.269, 4.462, -8.334], [-1.279, 4.437, -8.333], [0.002, 3.576, -8.306], [-3.825, 8.054, -8.316], [-7.66, 7.208, -8.31], [-5.115, 7.2, -8.307], [-5.099, 3.583, -8.296], [-2.56, 3.58, -8.298], [0.003, -0.016, -8.295], [0.005, 2.68, -7.035], [-2.549, 6.291, -7.033], [-7.662, 6.302, -7.039], [-2.561, 2.687, -7.027], [-5.119, 6.306, -7.027], [-7.654, 9.926, -7.024], [-3.838, 5.412, -6.982], [1.292, 1.797, -6.986], [-6.384, 9.023, -6.989], [-1.281, 1.796, -6.988], [-1.273, 5.397, -6.974], [-6.388, 5.402, -6.975], [-3.836, 4.501, -5.747], [-6.39, 8.117, -5.753], [-8.935, 8.118, -5.748], [-2.56, 3.602, -5.727], [-1.278, 4.493, -5.744], [0.003, 3.599, -5.73], [-6.39, 4.496, -5.746], [-5.115, 7.216, -5.726], [-5.11, 3.6, -5.735], [-1.281, 0.891, -5.752], [-7.662, 7.215, -5.733], [0.003, 0.0, -5.73], [-2.56, 2.699, -4.471], [-2.558, 6.318, -4.475], [-0.0, 2.698, -4.471], [-5.117, 6.315, -4.469], [-7.664, 6.314, -4.473], [-7.665, 9.934, -4.476], [-3.836, 5.42, -4.458], [-6.388, 9.032, -4.46], [1.281, 1.804, -4.457], [-6.388, 5.413, -4.458], [-1.28, 1.803, -4.459], [-1.282, 5.416, -4.457], [-6.387, 8.13, -3.194], [-3.832, 4.517, -3.194], [-6.387, 4.517, -3.194], [-1.278, 4.517, -3.194], [-8.942, 8.13, -3.194], [-1.278, 0.903, -3.194], [-7.665, 7.227, -3.194], [-5.11, 3.613, -3.194], [-5.11, 7.227, -3.194], [-2.555, 3.613, -3.194], [-10.22, 7.227, -3.194], [0.0, 3.613, -3.194], [-7.665, 6.323, -1.916], [-2.555, 6.323, -1.916], [-5.11, 6.323, -1.916], [-2.555, 2.71, -1.916], [-7.665, 9.936, -1.916], [0.0, 2.71, -1.916], [-6.387, 9.033, -1.916], [-3.832, 5.42, -1.916], [-6.387, 5.42, -1.916], [-1.278, 5.42, -1.916], [1.278, 1.807, -1.916], [-1.278, 1.807, -1.916], [-6.387, 8.13, -0.639], [-3.832, 4.517, -0.639], [-6.387, 4.517, -0.639], [-1.278, 4.517, -0.639], [-8.942, 8.13, -0.639], [-1.278, 0.903, -0.639], [-7.665, 7.227, -0.639], [-5.11, 3.613, -0.639], [-5.11, 7.227, -0.639], [-2.555, 3.613, -0.639], [0.0, 0.0, -0.639], [0.0, 3.613, -0.639], [-7.665, 6.323, 0.639], [-2.555, 6.323, 0.639], [-5.11, 6.323, 0.639], [-2.555, 2.71, 0.639], [-7.665, 9.936, 0.639], [0.0, 2.71, 0.639], [-6.387, 9.033, 0.639], [-3.832, 5.42, 0.639], [-6.387, 5.42, 0.639], [-1.278, 5.42, 0.639], [-8.942, 9.033, 0.639], [-1.278, 1.807, 0.639], [-6.387, 8.13, 1.916], [-3.832, 4.517, 1.916], [-6.387, 4.517, 1.916], [-1.278, 4.517, 1.916], [-8.942, 8.13, 1.916], [-1.278, 0.903, 1.916], [-7.665, 7.227, 1.916], [-5.11, 3.613, 1.916], [-5.11, 7.227, 1.916], [-2.555, 3.613, 1.916], [-10.22, 7.227, 1.916], [0.0, 3.613, 1.916], [-7.665, 6.323, 3.194], [-2.555, 6.323, 3.194], [-5.11, 6.323, 3.194], [-2.555, 2.71, 3.194], [-7.665, 9.936, 3.194], [0.0, 2.71, 3.194], [-6.387, 9.033, 3.194], [-3.832, 5.42, 3.194], [-6.387, 5.42, 3.194], [-1.278, 5.42, 3.194], [1.278, 1.807, 3.194], [-1.278, 1.807, 3.194], [-5.107, 3.608, 4.461], [-7.667, 7.223, 4.459], [0.002, 3.616, 4.462], [-0.002, -0.001, 4.455], [-2.552, 3.618, 4.453], [-5.109, 7.223, 4.456], [-6.387, 4.507, 4.471], [-6.389, 8.118, 4.469], [-1.276, 0.904, 4.48], [-3.834, 4.512, 4.477], [-1.276, 4.518, 4.476], [-8.944, 8.121, 4.469], [-7.663, 9.925, 5.744], [-6.389, 9.018, 5.727], [-6.392, 5.405, 5.732], [-2.559, 6.315, 5.752], [-3.828, 5.412, 5.735], [-1.276, 1.808, 5.738], [-5.113, 6.303, 5.744], [1.279, 1.8, 5.725], [-7.669, 6.305, 5.746], [-1.281, 5.419, 5.735], [0.002, 2.698, 5.751], [-2.556, 2.702, 5.741], [-10.22, 7.214, 6.976], [-5.114, 7.206, 6.974], [-5.121, 3.606, 6.984], [-7.67, 7.216, 6.982], [0.004, 3.605, 6.985], [-2.543, 3.603, 6.985], [-8.948, 8.114, 7.024], [-6.387, 8.1, 7.025], [-3.832, 4.486, 7.032], [-1.267, 4.505, 7.03], [-6.402, 4.493, 7.032], [-1.275, 0.882, 7.03], [-6.4, 5.394, 8.297], [-6.383, 9.002, 8.293], [1.272, 1.785, 8.304], [-3.832, 5.386, 8.304], [-1.276, 5.41, 8.296], [-1.271, 1.79, 8.299], [-7.659, 9.865, 8.316], [-5.115, 6.244, 8.331], [-2.564, 6.272, 8.327], [-7.669, 6.272, 8.336], [-2.54, 2.659, 8.338], [-0.007, 2.664, 8.343], [0.016, 0.123, 9.306], [-5.114, 7.335, 9.32], [-5.12, 3.746, 9.364], [-2.546, 3.76, 9.354], [-0.009, 3.753, 9.369], [-7.662, 7.364, 9.372], [-8.947, 8.026, 9.579], [-3.856, 8.028, 9.607], [-1.277, 4.472, 9.607], [-3.831, 4.384, 9.615], [1.291, 4.393, 9.607], [-6.369, 8.023, 9.616], [-1.505, 5.977, 11.847], [-4.965, 8.507, 11.891], [1.919, 3.866, 12.019], [-4.531, 5.566, 12.676], [-1.078, 3.117, 12.744], [-7.911, 7.94, 12.868], [-2.82, 4.337, 14.184], [-6.181, 6.728, 14.28], [0.596, 1.96, 14.321], [-3.197, 7.347, 14.848], [0.154, 4.953, 14.907], [-6.624, 9.753, 14.931], [-2.799, 4.336, 17.309], [-6.206, 6.747, 17.32], [0.614, 1.932, 17.346], [-3.221, 7.349, 17.973], [-6.63, 9.762, 18.013], [0.185, 4.942, 18.004], [-1.52, 6.147, 19.579], [-4.926, 8.556, 19.589], [1.888, 3.734, 19.62], [-4.496, 5.548, 20.25], [-7.91, 7.953, 20.29], [-1.094, 3.136, 20.277]]}, "structure_relaxed_in_r2scan": {"lattice_angstrom": [[2.555, 3.613, 0.0], [-10.22, 7.227, 0.0], [1.224, -1.865, 37.117]], "species": ["Y", "Y", "Y", "Ga", "Ga", "Ga", "Ga", "Ga", "Ga", "Y", "Y", "Y", "N", "N", "N", "N", "N", "N", "B", "B", "B", "B", "B", "B", "N", "N", "N", "N", "N", "B", "N", "B", "B", "B", "B", "B", "N", "N", "N", "N", "N", "N", "B", "B", "B", "B", "B", "B", "N", "N", "N", "B", "N", "B", "N", "B", "B", "N", "B", "B", "N", "N", "N", "N", "N", "N", "B", "B", "B", "B", "B", "B", "N", "N", "N", "N", "N", "N", "B", "B", "B", "B", "B", "B", "N", "N", "N", "N", "N", "N", "B", "B", "B", "B", "B", "B", "N", "N", "N", "N", "N", "N", "B", "B", "B", "B", "B", "B", "N", "N", "N", "N", "N", "N", "B", "B", "B", "B", "B", "B", "N", "N", "N", "N", "N", "N", "B", "B", "B", "B", "B", "B", "N", "N", "N", "N", "N", "N", "B", "B", "B", "B", "B", "B", "B", "B", "B", "B", "B", "B", "N", "N", "N", "N", "N", "N", "N", "B", "B", "N", "B", "B", "N", "B", "N", "B", "N", "N", "B", "B", "B", "B", "B", "B", "N", "N", "N", "N", "N", "N", "B", "B", "B", "B", "B", "B", "N", "N", "N", "N", "N", "N", "B", "B", "B", "B", "B", "B", "N", "N", "N", "N", "N", "N", "Y", "Y", "Y", "Ga", "Ga", "Ga", "Ga", "Ga", "Ga", "Y", "Y", "Y", "Y", "Y", "Y", "Ga", "Ga", "Ga", "Ga", "Ga", "Ga", "Y", "Y", "Y"], "cartesian_positions_angstrom": [[-5.176, 4.509, -14.707], [-8.594, 6.958, -14.636], [-1.719, 2.104, -14.634], [-5.609, 7.567, -14.079], [-2.188, 5.116, -14.137], [1.235, 2.703, -13.89], [-3.881, 6.292, -12.621], [-7.228, 8.714, -12.354], [-0.542, 3.99, -12.491], [-6.836, 5.902, -11.769], [-3.518, 3.271, -11.699], [-0.071, 0.798, -11.543], [-0.002, 2.606, -9.599], [-2.525, 6.29, -9.585], [-7.64, 6.248, -9.56], [-7.652, 9.992, -9.564], [-2.592, 2.676, -9.55], [-5.141, 6.255, -9.585], [-1.295, 1.922, -9.461], [-6.405, 9.185, -9.512], [-3.832, 5.568, -9.479], [1.308, 1.964, -9.466], [-1.281, 5.568, -9.319], [-6.378, 5.583, -9.258], [-6.396, 8.13, -8.347], [-3.831, 4.523, -8.324], [-8.917, 8.134, -8.313], [1.263, 4.499, -8.31], [-1.28, 4.479, -8.316], [0.01, 3.582, -8.356], [-3.832, 8.087, -8.291], [-7.664, 7.246, -8.333], [-5.135, 7.235, -8.337], [-5.094, 3.619, -8.324], [-2.568, 3.617, -8.321], [0.01, 0.027, -8.321], [-0.0, 2.695, -7.033], [-2.55, 6.319, -7.022], [-7.662, 6.321, -7.023], [-2.561, 2.707, -7.016], [-5.118, 6.323, -7.021], [-7.656, 9.944, -7.017], [-3.835, 5.428, -7.02], [1.29, 1.811, -7.023], [-6.39, 9.042, -7.029], [-1.281, 1.796, -7.024], [-1.273, 5.415, -6.996], [-6.392, 5.419, -6.982], [-3.834, 4.515, -5.748], [-6.387, 8.127, -5.751], [-8.936, 8.128, -5.744], [-2.556, 3.606, -5.746], [-1.277, 4.507, -5.744], [0.004, 3.602, -5.757], [-6.389, 4.509, -5.735], [-5.115, 7.224, -5.746], [-5.108, 3.608, -5.746], [-1.278, 0.896, -5.745], [-7.666, 7.226, -5.75], [0.005, -0.001, -5.75], [-2.556, 2.708, -4.466], [-2.555, 6.322, -4.468], [0.0, 2.707, -4.47], [-5.112, 6.322, -4.466], [-7.664, 6.324, -4.468], [-7.663, 9.937, -4.467], [-3.833, 5.42, -4.471], [-6.388, 9.035, -4.472], [1.279, 1.806, -4.472], [-6.39, 5.421, -4.464], [-1.276, 1.803, -4.472], [-1.277, 5.418, -4.468], [-6.387, 8.13, -3.194], [-3.832, 4.517, -3.194], [-6.387, 4.517, -3.194], [-1.278, 4.517, -3.194], [-8.942, 8.13, -3.194], [-1.278, 0.903, -3.194], [-7.665, 7.227, -3.194], [-5.11, 3.613, -3.194], [-5.11, 7.227, -3.194], [-2.555, 3.613, -3.194], [-10.22, 7.227, -3.194], [0.0, 3.613, -3.194], [-7.665, 6.323, -1.916], [-2.555, 6.323, -1.916], [-5.11, 6.323, -1.916], [-2.555, 2.71, -1.916], [-7.665, 9.936, -1.916], [0.0, 2.71, -1.916], [-6.387, 9.033, -1.916], [-3.832, 5.42, -1.916], [-6.387, 5.42, -1.916], [-1.278, 5.42, -1.916], [1.278, 1.807, -1.916], [-1.278, 1.807, -1.916], [-6.387, 8.13, -0.639], [-3.832, 4.517, -0.639], [-6.387, 4.517, -0.639], [-1.278, 4.517, -0.639], [-8.942, 8.13, -0.639], [-1.278, 0.903, -0.639], [-7.665, 7.227, -0.639], [-5.11, 3.613, -0.639], [-5.11, 7.227, -0.639], [-2.555, 3.613, -0.639], [0.0, 0.0, -0.639], [0.0, 3.613, -0.639], [-7.665, 6.323, 0.639], [-2.555, 6.323, 0.639], [-5.11, 6.323, 0.639], [-2.555, 2.71, 0.639], [-7.665, 9.936, 0.639], [0.0, 2.71, 0.639], [-6.387, 9.033, 0.639], [-3.832, 5.42, 0.639], [-6.387, 5.42, 0.639], [-1.278, 5.42, 0.639], [-8.942, 9.033, 0.639], [-1.278, 1.807, 0.639], [-6.387, 8.13, 1.916], [-3.832, 4.517, 1.916], [-6.387, 4.517, 1.916], [-1.278, 4.517, 1.916], [-8.942, 8.13, 1.916], [-1.278, 0.903, 1.916], [-7.665, 7.227, 1.916], [-5.11, 3.613, 1.916], [-5.11, 7.227, 1.916], [-2.555, 3.613, 1.916], [-10.22, 7.227, 1.916], [0.0, 3.613, 1.916], [-7.665, 6.323, 3.194], [-2.555, 6.323, 3.194], [-5.11, 6.323, 3.194], [-2.555, 2.71, 3.194], [-7.665, 9.936, 3.194], [0.0, 2.71, 3.194], [-6.387, 9.033, 3.194], [-3.832, 5.42, 3.194], [-6.387, 5.42, 3.194], [-1.278, 5.42, 3.194], [1.278, 1.807, 3.194], [-1.278, 1.807, 3.194], [-5.11, 3.611, 4.471], [-7.666, 7.23, 4.469], [0.0, 3.617, 4.47], [-0.003, 0.002, 4.462], [-2.553, 3.616, 4.469], [-5.108, 7.226, 4.467], [-6.389, 4.517, 4.469], [-6.386, 8.13, 4.47], [-1.277, 0.907, 4.471], [-3.833, 4.515, 4.472], [-1.275, 4.519, 4.468], [-8.945, 8.131, 4.468], [-7.666, 9.937, 5.738], [-6.385, 9.036, 5.744], [-6.39, 5.418, 5.747], [-2.557, 6.322, 5.747], [-3.83, 5.415, 5.754], [-1.279, 1.814, 5.748], [-5.112, 6.32, 5.746], [1.273, 1.81, 5.744], [-7.666, 6.328, 5.75], [-1.274, 5.424, 5.748], [0.002, 2.714, 5.753], [-2.551, 2.715, 5.744], [-10.223, 7.231, 6.987], [-5.108, 7.227, 6.999], [-5.115, 3.608, 7.026], [-7.667, 7.24, 7.024], [-0.004, 3.626, 7.03], [-2.545, 3.62, 7.025], [-8.95, 8.136, 7.019], [-6.384, 8.132, 7.018], [-3.833, 4.506, 7.028], [-1.271, 4.527, 7.014], [-6.394, 4.518, 7.017], [-1.275, 0.906, 7.018], [-6.403, 5.425, 8.326], [-6.37, 9.039, 8.326], [1.254, 1.815, 8.34], [-3.824, 5.387, 8.356], [-1.27, 5.444, 8.321], [-1.278, 1.823, 8.332], [-7.663, 9.894, 8.291], [-5.113, 6.282, 8.315], [-2.57, 6.304, 8.307], [-7.665, 6.33, 8.327], [-2.532, 2.711, 8.315], [-0.011, 2.707, 8.343], [0.01, 0.165, 9.261], [-5.115, 7.374, 9.313], [-5.127, 3.726, 9.46], [-2.528, 3.766, 9.464], [-0.019, 3.763, 9.498], [-7.665, 7.371, 9.492], [-8.973, 8.065, 9.584], [-3.871, 8.09, 9.553], [-1.268, 4.564, 9.562], [-3.834, 4.41, 9.602], [1.299, 4.438, 9.56], [-6.357, 8.097, 9.584], [-1.392, 6.174, 11.547], [-4.835, 8.656, 11.705], [2.054, 4.035, 11.78], [-4.42, 5.749, 12.518], [-0.891, 3.251, 12.371], [-7.749, 8.036, 12.616], [-2.642, 4.46, 13.914], [-6.072, 6.87, 14.161], [0.736, 2.09, 14.08], [-3.046, 7.472, 14.653], [0.302, 5.099, 14.65], [-6.502, 9.874, 14.72], [-2.646, 4.468, 17.041], [-6.071, 6.876, 17.137], [0.763, 2.055, 17.116], [-3.074, 7.471, 17.734], [-6.491, 9.893, 17.803], [0.325, 5.07, 17.744], [-1.379, 6.276, 19.332], [-4.788, 8.687, 19.391], [2.036, 3.857, 19.404], [-4.348, 5.667, 20.016], [-7.758, 8.079, 20.095], [-0.961, 3.259, 20.001]]}}], "run_times": ["structure search with the learned potential PET-MAD (228 atoms): 742 s on 16 vCPUs (Intel Xeon).", "r²SCAN relaxation in our DFT code (228 atoms): 1,087 s on 16 vCPUs (AMD EPYC).", "r²SCAN single point in our DFT code (228 atoms): 686 s on 16 vCPUs (AMD EPYC)."]}